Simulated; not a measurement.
{"formula": "C26H20MnN10O4S2", "space_group": "P-1", "property": "electric field gradients and quadrupole couplings", "method": {"name": "r²SCAN+rVV10", "program": "dft", "known_error": "In our tests on 74 crystals, none a known magnet or with a U, 83 quadrupole couplings lay typically 10% from the measured ones, but small ones can be far off, and in four salts with nearly degenerate d orbitals Fe's Mössbauer splittings were mostly 1.6 to 3 times too large."}, "notes": ["The gradients are for atoms at rest. Vzz is the tensor's principal value of largest size. A coupling is the size of eQVzz/h, for the isotope's tabulated quadrupole moment Q (Stone, IAEA, INDC(NDS)-0833, 2021). A site's number counts its element's sites in the structure's order.", "The gradients are those of the magnetic state, whose order, uneven filling of the orbitals or slight distortion can give a site a gradient or an asymmetry that the structure's symmetry forbids. Where it makes a site's atoms differ, the largest is given. An NQR line leaves out the hyperfine field of that order, which would split it.", "Our tests had no ²H, and no ¹⁴N in a molecule. Where water or a CH₃, NH₃ or NH₄ group turns, a measured coupling is an average, and can be far smaller.", "The remaining notes are on the crystal's structure and ground state.", "Without a U, the gap in r²SCAN+rVV10 of a compound with moments on an open d shell can be several times too narrow.", "r²SCAN+rVV10 can choose the wrong magnetic order, or give one to a crystal that really has none."], "caution": "Some of these results are doubtful; see the notes after them.", "structure": {"cell": {"a": 7.429, "b": 8.452, "c": 11.327, "alpha": 94.24, "beta": 109.17, "gamma": 94.61}, "sites": [["Mn", "1a", 0, 0, 0], ["C", "2i", 0.1264, 0.8431, 0.7769], ["C", "2i", 0.1071, 0.8244, 0.2574], ["C", "2i", 0.1326, 0.6698, 0.0897], ["C", "2i", 0.1628, 0.7059, 0.3358], ["C", "2i", 0.1869, 0.544, 0.16], ["C", "2i", 0.2031, 0.5622, 0.2866], ["C", "2i", 0.2666, 0.437, 0.3658], ["C", "2i", 0.3161, 0.4209, 0.7359], ["C", "2i", 0.3355, 0.3191, 0.5314], ["C", "2i", 0.3394, 0.3985, 0.8595], ["C", "2i", 0.3558, 0.2989, 0.6609], ["C", "2i", 0.4186, 0.1609, 0.7138], ["C", "2i", 0.438, 0.151, 0.8392], ["O", "2i", 0.2814, 0.1435, 0.0966], ["O", "2i", 0.2722, 0.4562, 0.4863], ["N", "2i", 0.116, 0.88, 0.8769], ["N", "2i", 0.0916, 0.8076, 0.136], ["N", "2i", 0.3273, 0.3024, 0.3399], ["N", "2i", 0.372, 0.2257, 0.4471], ["N", "2i", 0.3987, 0.2665, 0.9114], ["H", "2i", 0.0748, 0.9371, 0.2936], ["H", "2i", 0.1226, 0.6633, -0.0082], ["H", "2i", 0.1774, 0.7265, 0.4338], ["H", "2i", 0.2174, 0.4347, 0.1178], ["H", "2i", 0.316, 0.2013, 0.1805], ["H", "2i", 0.2683, 0.5309, 0.6992], ["H", "2i", 0.3447, 0.2, 0.0447], ["H", "2i", 0.3103, 0.4915, 0.9201], ["H", "2i", 0.4518, 0.0639, 0.6593], ["H", "2i", 0.4887, 0.0461, 0.8834], ["S", "2i", 0.1398, 0.7975, 0.6395]], "relaxed_in": "r²SCAN+rVV10", "starting_structure": "a measured one from the Crystallography Open Database"}, "values": {"sites": {"Mn": {"Vzz_1e21_V_per_m2": -4.86, "asymmetry": 0.2, "Vzz_axis": "towards a neighbouring N", "isotope": "55Mn", "quadrupole_coupling_size_MHz": 38.8, "highest_NQR_line_MHz": 11.5}, "C1": {"Vzz_1e21_V_per_m2": -3.42, "asymmetry": 0.04}, "C2": {"Vzz_1e21_V_per_m2": 3.29, "asymmetry": 0.72}, "C3": {"Vzz_1e21_V_per_m2": 3.21, "asymmetry": 0.74}, "C4": {"Vzz_1e21_V_per_m2": 3.06, "asymmetry": 0.22}, "C5": {"Vzz_1e21_V_per_m2": 2.85, "asymmetry": 0.18}, "C6": {"Vzz_1e21_V_per_m2": 2.68, "asymmetry": 0.77}, "C7": {"Vzz_1e21_V_per_m2": -3.09, "asymmetry": 0.57}, "C8": {"Vzz_1e21_V_per_m2": 3.17, "asymmetry": 0.27}, "C9": {"Vzz_1e21_V_per_m2": -3.34, "asymmetry": 0.59}, "C10": {"Vzz_1e21_V_per_m2": 2.84, "asymmetry": 0.63}, "C11": {"Vzz_1e21_V_per_m2": 2.55, "asymmetry": 0.87}, "C12": {"Vzz_1e21_V_per_m2": 3.21, "asymmetry": 0.2}, "C13": {"Vzz_1e21_V_per_m2": 3.36, "asymmetry": 0.7}, "O1": {"Vzz_1e21_V_per_m2": -13.4, "asymmetry": 0.76, "isotope": "17O", "quadrupole_coupling_size_MHz": 8.28, "highest_NQR_line_MHz": 2.28}, "O2": {"Vzz_1e21_V_per_m2": 12.9, "asymmetry": 0.07, "isotope": "17O", "quadrupole_coupling_size_MHz": 7.97, "highest_NQR_line_MHz": 2.39}, "N1": {"Vzz_1e21_V_per_m2": -3.03, "asymmetry": 0.07, "isotope": "14N", "quadrupole_coupling_size_MHz": 1.5, "highest_NQR_line_MHz": 1.15}, "N2": {"Vzz_1e21_V_per_m2": -8.13, "asymmetry": 0.28, "isotope": "14N", "quadrupole_coupling_size_MHz": 4.02, "highest_NQR_line_MHz": 3.3}, "N3": {"Vzz_1e21_V_per_m2": -8.85, "asymmetry": 0.45, "isotope": "14N", "quadrupole_coupling_size_MHz": 4.37, "highest_NQR_line_MHz": 3.77}, "N4": {"Vzz_1e21_V_per_m2": -9.74, "asymmetry": 0.39, "isotope": "14N", "quadrupole_coupling_size_MHz": 4.81, "highest_NQR_line_MHz": 4.08}, "N5": {"Vzz_1e21_V_per_m2": -8.92, "asymmetry": 0.32, "isotope": "14N", "quadrupole_coupling_size_MHz": 4.41, "highest_NQR_line_MHz": 3.65}, "H1": {"Vzz_1e21_V_per_m2": 2.76, "asymmetry": 0.07, "isotope": "2H", "quadrupole_coupling_size_MHz": 0.191, "highest_NQR_line_MHz": 0.146}, "H2": {"Vzz_1e21_V_per_m2": 2.76, "asymmetry": 0.07, "isotope": "2H", "quadrupole_coupling_size_MHz": 0.191, "highest_NQR_line_MHz": 0.146}, "H3": {"Vzz_1e21_V_per_m2": 2.91, "asymmetry": 0.07, "isotope": "2H", "quadrupole_coupling_size_MHz": 0.201, "highest_NQR_line_MHz": 0.154}, "H4": {"Vzz_1e21_V_per_m2": 2.84, "asymmetry": 0.07, "isotope": "2H", "quadrupole_coupling_size_MHz": 0.196, "highest_NQR_line_MHz": 0.15}, "H5": {"Vzz_1e21_V_per_m2": 3.47, "asymmetry": 0.12, "isotope": "2H", "quadrupole_coupling_size_MHz": 0.24, "highest_NQR_line_MHz": 0.187}, "H6": {"Vzz_1e21_V_per_m2": 2.68, "asymmetry": 0.07, "isotope": "2H", "quadrupole_coupling_size_MHz": 0.185, "highest_NQR_line_MHz": 0.142}, "H7": {"Vzz_1e21_V_per_m2": 2.99, "asymmetry": 0.14, "isotope": "2H", "quadrupole_coupling_size_MHz": 0.207, "highest_NQR_line_MHz": 0.162}, "H8": {"Vzz_1e21_V_per_m2": 2.83, "asymmetry": 0.08, "isotope": "2H", "quadrupole_coupling_size_MHz": 0.195, "highest_NQR_line_MHz": 0.15}, "H9": {"Vzz_1e21_V_per_m2": 2.82, "asymmetry": 0.06, "isotope": "2H", "quadrupole_coupling_size_MHz": 0.195, "highest_NQR_line_MHz": 0.149}, "H10": {"Vzz_1e21_V_per_m2": 2.75, "asymmetry": 0.08, "isotope": "2H", "quadrupole_coupling_size_MHz": 0.19, "highest_NQR_line_MHz": 0.146}, "S": {"Vzz_1e21_V_per_m2": 20.3, "asymmetry": 0.01, "isotope": "33S", "quadrupole_coupling_size_MHz": 34.1, "highest_NQR_line_MHz": 17.1}}}, "ground_state": {"method": "r²SCAN+rVV10", "program": "dft", "energy_above_hull_meV_per_atom": 257, "magnetic_order": "ferromagnetic", "kind_of_order_is_decided_in_this_method": false}, "notes_on_the_results": {"notes": ["By Löwdin's projections, Mn's d orbitals hold 5.21 electrons, and dxy + dx²−y² − (dxz + dyz)/2 − dz² is −0.02, with z along the axis of Vzz. These counts move charge from anions to cations, so they compare only between sites with like neighbours, and to about 0.03 electron. A positive imbalance makes Vzz more positive, but uneven p orbitals, which aren't counted, often outweigh it.", "Where the asymmetry is near 1, Vzz's sign and axis say little.", "The remaining notes are on the crystal's structure and ground state.", "Its volume ends 8% smaller and its cell's a ends 7% shorter than in the measured structure from which it began. The calculation leaves out thermal and zero-point expansion.", "The magnetic order is undecided, since the lowest states are too close to rank with confidence. The spins lie 7.4 Å or more apart and hardly couple, so they would be paramagnetic at all but the lowest temperatures."]}, "run_times": {"this_property": ["r²SCAN+rVV10 single point with electric field gradients (63 atoms, 72 k-points, spin-polarised): 1.8 min on 16 vCPUs (Intel Xeon).", "r²SCAN+rVV10 single point (63 atoms, 72 k-points, spin-polarised): 2.6 min on 16 vCPUs (Intel Xeon).", "Together these used 70 vCPU-minutes."]}}